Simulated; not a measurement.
{"formula": "Sr2MnPt3Sb4", "space_group": "P-4m2", "property": "Bader charges", "method": {"name": "r²SCAN, with Bader's analysis of the density", "program": "our DFT code", "known_error": "In our tests on over 100 crystals, our DFT code's and VASP's mean charges of an element differed by 0.01 e in the median, and by about 0.3 e at most, in perchlorates, where our DFT code's match a calculation with all the electrons."}, "notes": ["Sites are numbered by element in the order of the structure's list, and are given only where an element's atoms differ by 0.05 e or more.", "A Bader charge is not an oxidation state: in a salt it's usually smaller, and in an alloy it also counts how the atoms share the space.", "Our own script averages the atoms' charges, and gives any maximum of the density on a bond between two like atoms of a non-metal or metalloid to those atoms.", "Electrons between the atoms, as in an electride, count as an atom's unless the density has a maximum there.", "The values leave out spin–orbit coupling.", "The remaining notes are on the crystal's structure and ground state.", "r²SCAN can give a metal moments that are too large, or that the real one lacks, and can choose the wrong order."], "structure": {"cell": {"a": 4.632, "c": 11.015}, "sites": [["Sr", "2g", 0, 0.5, 0.2485], ["Mn", "1a", 0, 0, 0], ["Pt", "1b", 0.5, 0.5, 0], ["Pt", "2g", 0, 0.5, 0.6237], ["Sb", "1c", 0.5, 0.5, 0.5], ["Sb", "1d", 0, 0, 0.5], ["Sb", "2g", 0, 0.5, 0.866]], "relaxed_in": "r²SCAN", "starting_structure": "a calculated one from the Alexandria database"}, "values": {"mean_charges_e": {"Sr": 1.45, "Mn": 0.66, "Pt": -1.16, "Sb": -0.02}, "charges_of_unlike_sites_e": {"Pt1": -1.08, "Pt2": -1.2, "Sb1": 0.36, "Sb2": 0.35, "Sb3": -0.39}, "mean_basin_volumes_Å3": {"Sr": 19.4, "Mn": 15.6, "Pt": 26.7, "Sb": 25.5}}, "ground_state": {"method": "r²SCAN", "program": "our DFT code", "energy_above_hull_meV_per_atom": 57, "magnetic_order": "ferromagnetic"}, "run_times": {"this_property": ["Our DFT code, r²SCAN single point with Bader charges (10 atoms, 512 k-points, spin-polarised): 54 s on 16 vCPUs (AMD EPYC)."]}}